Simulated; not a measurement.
{"formula": "C8H11FeO5", "space_group": "P2_1/m", "property": "relaxed structure and formation energy", "method": {"name": "r²SCAN+rVV10", "program": "dft", "known_error": "On molecular and organic crystals with hydrogen in our tests, none with a Hubbard U, it put 14 formation energies 0.1 eV per atom below their measured enthalpies, and made volumes 5% too small, on average. Its competing phases and elements may have used any of our builds. Put on one zero, their energies agreed within 0.13 meV per atom in nine of ten, but about one magnetic run in fifty ended in another state."}, "notes": ["The hull is built from a list of measured and predicted phases of these elements, in the same method. Most of those were relaxed by a learned potential and then loosely by DFT, which in a few left the potential's cell as it was.", "In our tests the cohesive energies of 22 transition metals missed by 0.4 eV per atom on average, and a compound carries its elements' errors in proportion.", "The formation energy leaves out zero-point energy, which matters with so much hydrogen.", "An organic compound can lie far above the hull and still keep, since its bonds change only over high barriers.", "The groups are judged by their atoms' distances, and leave out bonds to metals.", "A label such as H1 counts that element's sites, in the structure's order.", "Our list of phases has no other structure of this formula, so none was compared.", "Without a U, the gap in r²SCAN+rVV10 of a compound with moments on an open d shell can be several times too narrow.", "r²SCAN+rVV10 can choose the wrong magnetic order, or give one to a crystal that really has none."], "structure": {"cell": {"a": 7.713, "b": 6.885, "c": 8.499, "beta": 107.2}, "sites": [["Fe", "2a", 0, 0, 0], ["H", "2e", 0.1698, 0.25, 0.1923], ["H", "2e", 0.4381, 0.25, 0.0583], ["H", "2e", 0.5813, 0.25, 0.5515], ["H", "4f", 0.1499, 0.5622, 0.6033], ["H", "4f", 0.2853, 0.0625, 0.503], ["H", "4f", 0.4283, 0.0619, 0.8083], ["H", "4f", 0.4345, 0.0585, 0.2928], ["C", "2e", 0.5629, 0.25, 0.1626], ["C", "2e", 0.713, 0.25, 0.5246], ["C", "2e", 0.7165, 0.25, 0.0845], ["C", "2e", 0.8484, 0.25, 0.6953], ["C", "4f", 0.28, 0.5672, 0.5755], ["C", "4f", 0.436, 0.5665, 0.7355], ["O", "2e", 0.1169, 0.25, 0.0742], ["O", "4f", 0.1024, 0.5877, 0.2371], ["O", "4f", 0.227, 0.5873, 0.9485]], "relaxed_in": "r²SCAN+rVV10", "before_relaxation": {"source": "a measured one from the Crystallography Open Database", "space_group": "P2_1/m", "cell": {"a": 8.01, "b": 6.887, "c": 8.569, "beta": 108.23}, "sites": [["Fe", "2a", 0, 0, 0], ["H", "2e", 0.166, 0.25, 0.14], ["H", "2e", 0.4723, 0.25, 0.0677], ["H", "2e", 0.5929, 0.25, 0.5373], ["H", "4f", 0.1635, 0.561, 0.5895], ["H", "4f", 0.2902, 0.0474, 0.5082], ["H", "4f", 0.4101, 0.0481, 0.7999], ["H", "4f", 0.4619, 0.0576, 0.2813], ["C", "2e", 0.5812, 0.25, 0.1627], ["C", "2e", 0.7119, 0.25, 0.5253], ["C", "2e", 0.7348, 0.25, 0.0934], ["C", "2e", 0.8397, 0.25, 0.6995], ["C", "4f", 0.2783, 0.5673, 0.5715], ["C", "4f", 0.4236, 0.5665, 0.7371], ["O", "2e", 0.1174, 0.25, 0.0634], ["O", "4f", 0.1171, 0.5885, 0.2329], ["O", "4f", 0.2092, 0.5887, 0.9358]]}}, "values": {"formation_energy_eV_per_atom": -0.57, "energy_above_hull_meV_per_atom": 104, "cohesive_energy_eV_per_atom": 4.83, "band_gap_eV": 1.69, "gap_is_direct": true, "least_direct_gap_eV": 1.69, "density_g_per_cm3": 1.87, "volume_Å3_per_atom": 8.62, "magnetic_order": "antiferromagnetic", "kind_of_order_is_decided_in_this_method": true, "net_moment_μB_per_formula_unit": 0.0, "covalent_groups_of_non_metals_per_formula_unit": {"OH": 1, "C8H10O4": 1}, "dimensions_of_bonding": 2, "is_polar": false, "nearest_neighbours_Å": {"H–O": 0.97, "H–C": 1.09, "C–O": 1.26, "Fe–O": 1.96}, "neighbours": {"Fe": "6 O (2 at 1.96, 2 at 2.02 and 2 at 2.03 Å) [FeO₆ octahedron, angles 86 to 94°]", "H1": "1 O at 0.97 Å", "H2, H3, H4, H5, H6 and H7": "1 C at 1.09 to 1.11 Å", "C1 and C2": "1 H at 1.10 to 1.11 Å and 3 C at 1.52 to 1.53 Å", "C3 and C4": "2 O at 1.26 Å (125° apart) and 1 C at 1.52 Å", "C5 and C6": "2 H at 1.09 to 1.10 Å (107° apart) and 2 C at 1.53 Å (C–C–C 110 to 112°)", "O1": "1 H at 0.97 Å and 2 Fe at 1.96 Å (Fe–O–Fe 123°)", "O2 and O3": "1 C at 1.26 Å and 1 Fe at 2.02 to 2.03 Å (C–O–Fe 134°)"}, "shortest_distances_of_other_pairs_Å": {"Fe–Fe": 3.44}, "lowest_mixture_of_other_formulas": [{"formula": "H2O", "space_group": "R-3", "share_of_atoms": 0.44, "formation_energy_eV_per_atom": -1.067, "structure_is_from": "the Materials Project"}, {"formula": "C", "share_of_atoms": 0.283}, {"formula": "CH4", "space_group": "I-43m", "share_of_atoms": 0.183, "formation_energy_eV_per_atom": -0.258, "structure_is_from": "the Materials Project"}, {"formula": "Fe3O4", "space_group": "Fd-3m", "share_of_atoms": 0.093, "formation_energy_eV_per_atom": -1.677, "structure_is_from": "the Materials Project"}], "energy_above_that_mixture_meV_per_atom": 104}, "measured": ["The calculation began from the structure of COD 7020460 (Zheng and Chen, Dalton transactions, 2012, doi:10.1039/c2dt31613g)."], "notes_on_the_results": {"notes": ["DFT reaches this structure both by itself and after a learned potential has taken the relaxation's first steps. No distortion of lower symmetry was looked for, except any that an order of spins or orbitals brings, so the crystal may be unstable against one.", "Through its 6 O, Fe shares corners with 2 Fe (Fe–O–Fe 123°). That count leaves out C.", "The strongest bonds, judged by their lengths, form layers, and the shortest contact between those is H–H at 2.37 Å. Between atoms other than H it is C–O at 3.30 Å.", "The formation energy is relative to ferromagnetic bcc Fe, H₂ molecules, graphite and O₂ molecules.", "The band gap is direct, at the zone-boundary point k = (0, 0.5, 0.5). The conduction bands are as low at the zone-boundary point k = (0, 0, 0.5), to within 0.01 eV. Here k is in the reciprocal axes of the conventional cell."]}, "run_times": {"relaxation_and_ground_state": ["The learned potential PET-OMat, first guess at the structure, which DFT may not use (50 atoms): 16 s on 4 vCPUs (Intel Xeon).", "r²SCAN+rVV10 single point, 18 runs: from 6 s (50 atoms, 24 k-points, light settings) to 24 s (100 atoms, 16 k-points, spin-polarised, light settings) on 16 vCPUs (AMD EPYC), summing to 3.8 min.", "r²SCAN+rVV10 relaxation, 8 runs (50 atoms): from 14 s (24 k-points, spin-polarised, 2 steps) to 46 s (96 k-points, spin-polarised, 2 steps) on 16 vCPUs (AMD EPYC), summing to 3.6 min.", "r²SCAN+rVV10 single point with band energies, 2 runs (50 atoms, 96 k-points, spin-polarised): 38 s (bands at 53 k-points) and 68 s (bands at 108 k-points) on 16 vCPUs (AMD EPYC).", "Together these used 2.5 vCPU-hours."]}}